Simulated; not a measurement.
{"formula": "SrTaO2N", "space_group": "I4/mcm", "property": "shifts of the vibrations at Γ with pressure", "method": {"name": "harmonic modes at Γ, from force constants by perturbation theory in r²SCAN, in cells with 2% less and more volume, with the shape and atoms relaxed", "program": "The DFT code, with our own scripts for the modes and their slopes", "known_error": "In our tests on 14 insulators without moments, half of 62 measured slopes, all under 10 cm⁻¹ per GPa, were met within 0.4, and nine in ten within 1.1."}, "notes": ["A Grüneisen parameter is −d ln ν/d ln V, and a slope is that times the frequency over the bulk modulus, both at zero pressure and 0 K.", "A line whose frequency is imaginary or zero is given no shift.", "In our tests, two codes' Grüneisen parameters differed by up to 0.15 for lines above 170 cm⁻¹, and mostly by up to 0.4 for those from 90 to 150, and none under 90 was compared. For a line near 90 cm⁻¹ that pressure softens fast, they were −5.9 and −4.4.", "Polar modes are taken at their transverse frequencies.", "A negative frequency is an imaginary one.", "The values leave out spin–orbit coupling.", "The remaining notes are on the crystal's structure and ground state.", "A real form can lie above another if it is made at high pressure or temperature. DFT can also misrank two forms, as r²SCAN puts rutile above anatase, and hcp Co above bcc.", "The gap in r²SCAN is typically 20 to 30% too narrow, by our tests."], "caution": "Some of these results are doubtful; see the notes after them.", "values": {"highest_mode_slope_cm-1_per_GPa": null, "highest_mode_gruneisen_parameter": null, "least_gruneisen_parameter_of_modes_from_50_cm-1": null, "modes": [{"frequency_cm-1": -256, "symmetry": "A2u", "allowed_in": "infrared", "gruneisen_parameter": null, "slope_cm-1_per_GPa": null, "kinetic_energy_and_motion": "O 37%, N 35%, Ta 26%; stretches Ta–N"}, {"frequency_cm-1": -62, "symmetry": "Eu", "allowed_in": "infrared", "gruneisen_parameter": null, "slope_cm-1_per_GPa": null, "kinetic_energy_and_motion": "N 52%, O 27%, Ta 21%; stretches Ta–O"}, {"frequency_cm-1": 138, "symmetry": "Eg", "allowed_in": "Raman", "gruneisen_parameter": null, "slope_cm-1_per_GPa": null, "kinetic_energy_and_motion": "Sr 75%"}, {"frequency_cm-1": 141, "symmetry": "Eu", "allowed_in": "infrared", "gruneisen_parameter": null, "slope_cm-1_per_GPa": null, "kinetic_energy_and_motion": "Sr 72%, Ta 23%"}, {"frequency_cm-1": 159, "symmetry": "B2g", "allowed_in": "Raman", "gruneisen_parameter": null, "slope_cm-1_per_GPa": null, "kinetic_energy_and_motion": "Sr 100%"}, {"frequency_cm-1": 163, "symmetry": "Eg", "allowed_in": "Raman", "gruneisen_parameter": null, "slope_cm-1_per_GPa": null, "kinetic_energy_and_motion": "O 42%, N 33%, Sr 25%"}, {"frequency_cm-1": 178, "symmetry": "A2u", "allowed_in": "infrared", "gruneisen_parameter": null, "slope_cm-1_per_GPa": null, "kinetic_energy_and_motion": "Sr 70%, Ta 16%"}, {"frequency_cm-1": 221, "symmetry": "Eu", "allowed_in": "infrared", "gruneisen_parameter": null, "slope_cm-1_per_GPa": null, "kinetic_energy_and_motion": "Ta 44%, O 35%, N 21%"}, {"frequency_cm-1": 229, "symmetry": "A1g", "allowed_in": "Raman", "gruneisen_parameter": null, "slope_cm-1_per_GPa": null, "kinetic_energy_and_motion": "O 100%"}, {"frequency_cm-1": 248, "symmetry": "A1u", "allowed_in": "neither Raman nor infrared", "gruneisen_parameter": null, "slope_cm-1_per_GPa": null, "kinetic_energy_and_motion": "Ta 100%"}, {"frequency_cm-1": 266, "symmetry": "Eu", "allowed_in": "infrared", "gruneisen_parameter": null, "slope_cm-1_per_GPa": null, "kinetic_energy_and_motion": "Ta 54%, O 42%"}, {"frequency_cm-1": 327, "symmetry": "B1u", "allowed_in": "neither Raman nor infrared", "gruneisen_parameter": null, "slope_cm-1_per_GPa": null, "kinetic_energy_and_motion": "O 100%"}, {"frequency_cm-1": 425, "symmetry": "B2g", "allowed_in": "Raman", "gruneisen_parameter": null, "slope_cm-1_per_GPa": null, "kinetic_energy_and_motion": "O 100%"}, {"frequency_cm-1": 481, "symmetry": "Eg", "allowed_in": "Raman", "gruneisen_parameter": null, "slope_cm-1_per_GPa": null, "kinetic_energy_and_motion": "N 54%, O 46%"}, {"frequency_cm-1": 549, "symmetry": "A2u", "allowed_in": "infrared", "gruneisen_parameter": null, "slope_cm-1_per_GPa": null, "kinetic_energy_and_motion": "N 56%, O 43%; stretches Ta–N"}, {"frequency_cm-1": 561, "symmetry": "A2g", "allowed_in": "neither Raman nor infrared", "gruneisen_parameter": null, "slope_cm-1_per_GPa": null, "kinetic_energy_and_motion": "O 54%, N 46%; stretches Ta–O and Ta–N"}, {"frequency_cm-1": 562, "symmetry": "Eu", "allowed_in": "infrared", "gruneisen_parameter": null, "slope_cm-1_per_GPa": null, "kinetic_energy_and_motion": "O 82%, N 18%; stretches Ta–O"}, {"frequency_cm-1": 581, "symmetry": "B1g", "allowed_in": "Raman", "gruneisen_parameter": null, "slope_cm-1_per_GPa": null, "kinetic_energy_and_motion": "O 100%; stretches Ta–O"}, {"frequency_cm-1": 916, "symmetry": "A2g", "allowed_in": "neither Raman nor infrared", "gruneisen_parameter": null, "slope_cm-1_per_GPa": null, "kinetic_energy_and_motion": "N 54%, O 46%; stretches Ta–N and Ta–O"}], "bulk_modulus_GPa": 192, "percent_change_of_axes_for_1_percent_of_volume": {"a": 0.39, "c": 0.21}}, "structure": {"cell": {"a": 5.621, "c": 8.191}, "sites": [["Sr", "4b", 0, 0.5, 0.25], ["Ta", "4c", 0, 0, 0], ["O", "8h", 0.2026, 0.7026, 0], ["N", "4a", 0, 0, 0.25]], "relaxed_in": "r²SCAN", "starting_structure": "a calculated one from the Materials Project"}, "ground_state": {"method": "r²SCAN", "program": "dft", "energy_above_hull_meV_per_atom": 48, "magnetic_order": "none"}, "notes_on_the_results": {"notes": ["In frozen waves, with the same functional and other k-points, the mode nearest to the one at 62i cm⁻¹ lies at 44i, so that frequency is doubtful.", "An imaginary frequency means that in r²SCAN the crystal would distort along that vibration. Moving the atoms along the vibration at 256i cm⁻¹ would lower the space group to I4cm.", "No shift counts as a value, since the structure is unstable as calculated.", "Its harmonic spectrum, by frozen waves, has a mode of 256i cm⁻¹ at Γ, so the crystal may distort at 0 K, and all of this is for the undistorted structure.", "The remaining notes are on the crystal's structure and ground state.", "The crystal lies 48 meV per atom above another structure of this formula, one from the Materials Project in space group Pmc2_1."]}, "run_times": {"this_property": ["r²SCAN relaxation in a fixed cell, 5 runs (10 atoms, 7×7×7 k-mesh): from 6 s (1 step) to 9 s (3 steps) on 16 vCPUs (AMD EPYC), summing to 34 s.", "r²SCAN DFPT Γ-point phonons with their ground state, 3 runs (10 atoms, 200 k-points): 24 to 33 s each on 16 vCPUs (Intel Xeon), summing to 87 s.", "Together these used 32 vCPU-minutes."]}}